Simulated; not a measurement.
{"formula": "HfNiSn", "space_group": "F-43m", "property": "point defect", "of": {"defect": "B on Sn's site"}, "method": {"name": "HSE06 supercell at one k-point, with the atoms held where r²SCAN left them after a search in PBEsol, and corrected for its size", "program": "VASP 6.6.1, with our DFT code for the band gap and the permittivities, and pydefect 0.10.1 for the correction"}, "notes": ["Charges from +1 to −1 were calculated, in a supercell of 48 atoms whose images lie 10.5 Å apart. There, at one mean-value k-point, away from Γ, VASP relaxed nine defect structures with PBEsol, and then, with r²SCAN, the best at each charge that the defect held. A relaxation stops, often at its first step in the second functional, once it is predicted to gain under 4 meV more in the first or 8 meV in the second, and that gain is counted. One that runs out of steps may have up to 50 meV left. The size correction (after Kumagai and Oba) uses a static permittivity of 23.", "This method can miss carriers that trap themselves on low-spin Co in its oxides, so it may miss one on Ni here, and a shallow level may in truth be deep.", "Only the nearest neighbours are listed, so longer bonds may be left out.", "A shallow level's depth isn't the hybrid's own, since the model takes its mass and permittivity from the study in r²SCAN.", "The remaining notes are on the crystal's structure and ground state.", "In an intermetallic compound, boride, carbide or silicide of a transition metal, the gap in r²SCAN can be too wide as well as too narrow."], "caution": "Some of these results are doubtful; see the notes after them.", "values": {"host_band_gap_eV": 0.46, "stable_charges": [0, -1], "transition_levels": [{"charges": "0/-1", "above_valence_band_eV": 0.03, "below_conduction_band_eV": 0.43, "kind": "shallow acceptor"}]}, "structure": {"cell": {"a": 6.077}, "sites": [["Hf", "4a", 0, 0, 0], ["Ni", "4c", 0.25, 0.25, 0.25], ["Sn", "4b", 0.5, 0.5, 0.5]], "relaxed_in": "r²SCAN", "starting_structure": "a calculated one from the Materials Project"}, "ground_state": {"method": "r²SCAN", "program": "our DFT code", "energy_above_hull_meV_per_atom": 0, "magnetic_order": "none"}, "notes_on_the_results": {"notes": ["VASP then ran HSE06 on three of the defect's structures and on the perfect cell, with the atoms held. Those are the states that were stable in r²SCAN or might become so, and the hybrid hasn't tested any other charge. The valence-band top is the perfect cell's highest level, moved by r²SCAN's step from its k-point to the true top, and the gap of 0.5 eV is HSE06's by our DFT code. These values leave out spin–orbit coupling, which narrows the ground state's gap by 0.07 eV.", "As the Fermi level rises through the gap, the defect's charge goes from 0 to −1. (0/−1) is shallow: no deeper state of its hole was found, and a hydrogen-like model with a calculated band mass of 1.4 free-electron masses binds it by roughly 0.034 eV. No positive state was found to be stable in the gap (though the crossing (+1/−1) lies only 0.10 eV inside the valence band).", "Counting from the valence-band top, the study from r²SCAN's energies, in the same gap, has (0/−1) shallow, about 0.034 eV from the valence-band top by a hydrogen-like model.", "At a charge of −1, it has 4 Ni at 2.51 to 2.55 Å and 6 Hf at 2.89 Å, where Sn had 4 Ni at 2.63 Å and 6 Hf at 3.04 Å.", "In HSE06 some of the charge is in a band at a charge of 0, so that state is left out.", "These further numbers aren't settled. A state at a charge of 0 isn't counted, since some of the charge is in a band. If it is counted, then by HSE06's own states, at +1, 0 and −1, (0/−1) lies 0.02 eV inside the valence band. The energy of so spread a hole depends on the cell. At its one k-point, the perfect crystal's highest filled level lies 0.28 eV below the valence-band top, and the hole gains up to 0.15 eV by exchange with itself.", "The remaining notes are on the crystal's structure and ground state.", "Learned potentials relaxed some other structures of this formula and put them higher, and DFT didn't calculate them, so one may still be lower."], "on_the_method": {"known_error": "Only two deep acceptors' levels were checked, which were 0.06 and 0.13 eV deeper than measured."}}, "run_times": {"this_property": ["Our DFT code, r²SCAN single point (3 atoms, 6×6×6 k-mesh): 5 s on 4 vCPUs (AMD EPYC).", "Our DFT code, HSE06 single point with band energies (3 atoms, 7×7×7 k-mesh, bands at 2 k-points): 20 s on 16 vCPUs (AMD EPYC).", "Our DFT code, r²SCAN single point with band energies (3 atoms, 7×7×7 k-mesh, bands at 4 k-points): 5 s on 4 vCPUs (AMD EPYC).", "Our DFT code, r²SCAN DFPT Γ-point phonons, permittivity and Born charges with their ground state (3 atoms, 7×7×7 k-mesh, further k-points of its own for the field's response): 38 s on 4 vCPUs (Intel Xeon Platinum 8259CL).", "pydefect, finite-size charge corrections, 10 runs: 2 to 3 s each on 4 vCPUs (AMD EPYC), summing to 22 s.", "Its runs, timed or not, include those on the perfect crystal, and the semilocal search for the defect's structures."]}}